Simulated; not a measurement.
{"formula": "Bi2O2(SeO3)", "space_group": "Aem2", "property": "vacancy", "of": {"defect": "O vacancy", "site": ["O", "8d", 0.3029, 0.1565, 0.7525], "charge": 0}, "method": {"name": "r²SCAN+rVV10 supercell, relaxed in a fixed cell", "program": "dft", "known_error": "In 25 pure metals the vacancy's energy was 0.3 eV from the measured one on average and up to 1.1 eV off, and O's in twelve oxides 0.8 eV and up to 1.9; no alloy or metallic compound was checked, and of magnetic compounds only two oxides, whose O vacancies were 0.3 and 0.9 eV too high."}, "notes": ["It is in a supercell of 96 atoms that repeats every 11.3 Å.", "In the compound the chemical potential of O is at most its element's, and wherever it is lower, the vacancy costs less by as much.", "Only the neutral defect was calculated, though in a crystal with a gap a charged one may cost less.", "An element's sites are numbered in the order in which the structure lists them.", "The values leave out spin–orbit coupling.", "The remaining notes are on the crystal's structure and ground state.", "Without spin–orbit coupling, a wide gap in r²SCAN+rVV10 of an oxide of Bi is typically within about 10% of the measured edge of absorption.", "With spin–orbit coupling a gap in r²SCAN+rVV10 is usually too narrow, so it needn't be nearer the real one than the gap without."], "caution": "The crystal's structure or ground state is in some doubt; see the notes after the results.", "structure": {"cell": {"a": 11.324, "b": 16.244, "c": 5.475}, "sites": [["Bi", "4c", 0.1193, 0.25, 0], ["Bi", "4c", 0.379, 0.25, 0.4682], ["Bi", "8d", 0.1113, 0.0851, 0.4653], ["Se", "8d", 0.3599, 0.0852, 0.9533], ["O", "4a", 0, 0, 0.2499], ["O", "4c", 0.2045, 0.25, 0.3635], ["O", "8d", 0.0109, 0.1625, 0.1958], ["O", "8d", 0.2301, 0.0548, 0.0796], ["O", "8d", 0.3029, 0.1565, 0.7525], ["O", "8d", 0.4221, 0.1452, 0.1732]], "relaxed_in": "r²SCAN+rVV10", "starting_structure": "a measured one from the Crystallography Open Database"}, "values": {"formation_energy_with_its_atom_put_in_its_element_eV": 2.62, "the_same_with_no_atom_moved_eV": 3.08, "element_as": "O₂ molecules", "change_of_net_moment_muB": 0.0}, "ground_state": {"method": "r²SCAN+rVV10", "program": "dft", "energy_above_hull_meV_per_atom": 0, "magnetic_order": "none"}, "notes_on_the_results": {"notes": ["Of the sites that DFT relaxed, the cheapest is O5.", "Relaxing moves the nearest atom, Se, by 0.42 Å inwards. The distances that shorten by 0.4 Å or more, to under 3.6 Å, are 1 Bi–O from 3.44 to 2.51 Å, 1 Bi–Se from 3.78 to 3.31 Å, 1 Bi–O from 3.66 to 3.13 Å and 1 O–O from 3.86 to 3.15 Å. One further O atom moves by 0.9 Å.", "The crystal's gap in r²SCAN+rVV10 is 3.32 eV, and the vacancy leaves 2.0 electrons in it, about 1.1 eV above the valence band.", "A learned potential (PET-OMat) gave DFT its first guesses, and found no other low minimum by pushing the atoms around this vacancy. From the undistorted crystal, DFT reached the same energy. Also relaxed: O4, 0.03 eV higher (its largest move is Se's 0.30 Å and its highest filled level lies about 1.2 eV above the valence band); O6 from its first guess, 0.05 eV higher (its largest move is O's 0.38 Å and its highest filled level lies about 1.2 eV above the valence band); O6 from a pushed guess, 0.17 eV higher (its largest move is O's 1.73 Å, its shortest new contact is Bi–O at 2.34 Å and its highest filled level lies about 1.2 eV above the valence band); O2, 0.82 eV higher; O1, 1.25 eV higher; O3, 1.31 eV higher.", "The remaining notes are on the crystal's structure and ground state.", "The ground state's band edges weren't searched for again with spin–orbit coupling, so its gap with that may be too wide."]}, "run_times": {"this_property": ["The learned potential PET-OMat, relaxations of a supercell with a vacancy (95 atoms, 6 defect positions): 6.3 min on 16 vCPUs (AMD EPYC).", "r²SCAN+rVV10 relaxation in a fixed cell, 13 runs (4 k-points): from 52 s (95 atoms, 7 steps) to 1.7 min (95 atoms, 14 steps) on 16 vCPUs (AMD EPYC), summing to 16 min.", "r²SCAN+rVV10 single point, 33 runs (95 atoms): from 22 s (4 k-points) to 90 s (16 k-points) on 16 vCPUs (AMD EPYC), summing to 26 min.", "r²SCAN+rVV10 single point (32 atoms, 48 k-points): 58 s on 4 vCPUs (Intel Xeon 6975P-C).", "Together these used 13 vCPU-hours.", "Its runs, timed or not, include those on the perfect crystal, but not any shared ones behind its element's energy."]}}